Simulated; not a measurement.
{"formula": "Hf3AlN", "space_group": "Cmcm", "property": "lattice thermal conductivity", "of": {"temperature_K": 600}, "method": {"name": "the phonons' Boltzmann equation with three-phonon, four-phonon and isotope scattering but none by electrons, and wave-like tunnelling between branches, on forces from r²SCAN", "program": "The DFT code, phono3py 4.13 and FourPhonon 1.3, with our own scripts for the force constants", "known_error": "In our test on six metals, against the lattice's part in published calculations that have the electrons' scattering, three came within 15% and three were about 2 to 4 times too high, and four carbides and nitrides that we checked for their high values were 4 to 9 times too high."}, "notes": ["The crystal is taken as perfectly ordered, and any mixing of its elements on one kind of site, as in a solid solution, would usually lower the conductivity, and greatly if their masses differ widely.", "The conductivity is a mean over directions, for the perfect lattice as it is at 0 K, whether or not that survives to this temperature.", "The force constants were fitted to the forces in 128 randomly displaced supercells, without the long-range forces of Born charges, which need a gap.", "In r²SCAN the crystal has no gap, or one of under 0.1 eV. Heat that electrons carry, which is most of a good metal's, is left out, and so is their scattering of phonons. In our test, InAs, InSb and black phosphorus, whose calculated gaps are under 0.1 eV, came within 13% of their measured conductivities. Cu, TiC and θ-TaN came within 15% of the lattice's part in published calculations that have that scattering, but W was 4 times as high. Al was about 2 to 3.5 times as high as published even without it. TiN, HfN, TaC and NbC, which were checked for their high values, were 4 to 9 times as high as published lattice parts.", "The strongest bonds set the cubic forces' share, which says little of a loosely held atom.", "The carriers' medians are weighted by the heat that each mode carries, and that of the free path needn't be the product of the other two. These medians follow whichever modes still carry the heat, so more scattering can raise them.", "Branches are counted from the lowest at each wavevector.", "The phonons' mesh has 850 wavevectors, and a listed mode's share of the heat is that of all its equivalent wavevectors together. The modes nearest Γ also stand for the longer waves that the mesh misses, so their shares, and those of the lowest frequencies, depend on the mesh. The four-phonon rates are sampled at random, so the lifetime and share of a mode that is scattered mostly that way can be far off.", "Tunnelling between branches is in the conductivity, and is left out of the shares of the heat and of the medians. Tunnelling isn't calculated again for any figure in grains, with one isotope or without four-phonon scattering.", "The grains' walls are taken to scatter every phonon.", "The heat capacity and the diffusivity too are the vibrations' alone.", "The supercells' electrons are smeared by 0.2 eV, which weakens any anomaly that comes from the Fermi surface.", "Wavevectors q are in the reciprocal axes of the conventional cell.", "The values leave out spin–orbit coupling."], "caution": "Some of these results are doubtful; see the notes after them.", "values": {"conductivity_W_per_m_K": 8.8, "conductivity_by_axis_W_per_m_K": {"a": 11, "b": 6.0, "c": 9.3}, "isotopically_pure_conductivity_W_per_m_K": 9.0, "conductivity_in_100_nm_grains_W_per_m_K": 6.1, "lattice_thermal_diffusivity_mm2_per_s": 3.7, "isochoric_heat_capacity_MJ_per_m3_K": 2.4, "heat_carriers": {"median_free_path_nm": 33, "median_speed_km_per_s": 2.0, "median_lifetime_ps": 19, "percent_of_heat_capacity_that_carries_half_the_heat": 3.2}, "frequency_below_which_heat_is_carried_cm-1": {"50%": 84, "90%": 134}, "percent_of_heat_by_frequency_cm-1": {"0 to 20": 2, "20 to 40": 14, "40 to 60": 11, "60 to 80": 20, "80 to 100": 22, "100 to 120": 14, "120 to 140": 9, "140 to 160": 5, "over 160": 3}, "percent_of_heat_by_branch": {"1": 15, "2": 17, "3": 23, "4": 10, "5": 8, "6": 4, "7 to 30": 22}, "modes_that_carry_the_most_heat": [{"branch": 3, "at": "q = (1/17, 0, 0)", "equivalent_wavevectors": 2, "frequency_cm-1": 31, "speed_km_per_s": 5.1, "lifetime_ps": 63, "percent_of_heat": 1.8}, {"branch": 3, "at": "q = (1/17, 1/5, 1/5)", "equivalent_wavevectors": 8, "frequency_cm-1": 57, "speed_km_per_s": 4.6, "lifetime_ps": 19, "percent_of_heat": 1.6}, {"branch": 3, "at": "q = (0, 1/5, 0)", "equivalent_wavevectors": 2, "frequency_cm-1": 27, "speed_km_per_s": 4.4, "lifetime_ps": 62, "percent_of_heat": 1.3}, {"branch": 3, "at": "q = (0, 1/5, 1/5)", "equivalent_wavevectors": 4, "frequency_cm-1": 46, "speed_km_per_s": 4.5, "lifetime_ps": 28, "percent_of_heat": 1.3}, {"branch": 3, "at": "q = (2/17, 1/5, 1/5)", "equivalent_wavevectors": 8, "frequency_cm-1": 77, "speed_km_per_s": 4.0, "lifetime_ps": 23, "percent_of_heat": 1.2}, {"branch": 1, "at": "q = (1/17, 0, 0)", "equivalent_wavevectors": 2, "frequency_cm-1": 20, "speed_km_per_s": 3.3, "lifetime_ps": 89, "percent_of_heat": 1.1}, {"branch": 3, "at": "q = (0, 0, 1/5)", "equivalent_wavevectors": 2, "frequency_cm-1": 37, "speed_km_per_s": 4.7, "lifetime_ps": 31, "percent_of_heat": 1.0}, {"branch": 3, "at": "q = (2/17, 0, 1/5)", "equivalent_wavevectors": 4, "frequency_cm-1": 71, "speed_km_per_s": 4.4, "lifetime_ps": 30, "percent_of_heat": 0.9}], "heat_capacity_weighted_anharmonic_linewidth_percent_of_frequency": 0.78, "cubic_forces_at_classical_thermal_displacements_percent_of_harmonic": 18, "four_phonon_percent_of_heat_carrying_phonons_scattering": 17, "tunnelling_percent_of_conductivity": 1}, "structure": {"cell": {"a": 3.308, "b": 11.345, "c": 8.856}, "sites": [["Hf", "4c", 0, 0.0434, 0.25], ["Hf", "8f", 0, 0.3714, 0.0421], ["Al", "4c", 0, 0.7468, 0.25], ["N", "4a", 0, 0, 0]], "relaxed_in": "r²SCAN", "starting_structure": "a calculated one from the Materials Project"}, "ground_state": {"method": "r²SCAN", "program": "dft", "energy_above_hull_meV_per_atom": 0, "magnetic_order": "none"}, "notes_on_the_results": {"notes": ["Its phonons live so long that scattering by electrons, which is left out, may well dominate. So the conductivity may be several times too high, and fall too fast with temperature.", "The conductivity would be 36% higher without four-phonon scattering, and 1% lower in the relaxation-time approximation. The rise without four-phonon scattering is more than those collisions' share suggests, partly since it rests on modes with little other scattering, which are sampled coarsely.", "Our own correction for the longest sound waves, which phono3py's mesh samples poorly, gives 7% of the conductivity.", "A separate calculation of its harmonic spectrum, by frozen waves, found no imaginary mode at its own wavevectors."]}, "run_times": {"this_property": ["Drawing of randomly displaced supercells: 2 s on 4 vCPUs (AMD EPYC).", "r²SCAN single point, 132 runs: from 20 s (30 atoms, 45 k-points) to 1.7 min (50 atoms, 60 k-points) on 16 vCPUs, summing to 99 min.", "phono3py and FourPhonon, phonon Boltzmann transport with three-phonon scattering and randomly sampled four-phonon processes, after a fit of force constants to given forces (10 atoms, 850 three-phonon q-points): 3.2 min on 16 vCPUs (AMD EPYC).", "Together these used 27 vCPU-hours."]}}